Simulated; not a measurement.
{"formula": "AcScO3", "space_group": "Imma", "property": "spin–orbit splittings at the band edges", "method": {"name": "r²SCAN with spin–orbit coupling", "program": "dft", "known_error": "In our tests on 11 semiconductors with no atom heavier than tellurium, r²SCAN's split-off energies were typically 5% under the measured ones (in Carrier and Wei, arXiv:cond-mat/0403409), while its gaps are usually too narrow, and its spin splittings have had only one test against measurement (Sakano et al., arXiv:1205.3005)."}, "notes": ["The bands, and so the gap, were made self-consistent with spin–orbit coupling, with no atom moved.", "The crystal has an inversion, which with time reversal keeps every level twofold, so no band's spins are split.", "The remaining notes are on the crystal's structure and ground state.", "The gap in r²SCAN is typically 20 to 30% too narrow, by our tests."], "structure": {"cell": {"a": 5.786, "b": 8.199, "c": 5.847}, "sites": [["Sc", "4a", 0, 0, 0], ["Ac", "4e", 0, 0.25, 0.4903], ["O", "4e", 0, 0.25, 0.9149], ["O", "8g", 0.25, 0.0478, 0.25]], "relaxed_in": "r²SCAN", "starting_structure": "a calculated one from the Alexandria database"}, "values": {"r²SCAN_gap_without_the_coupling_eV": 4.61, "r²SCAN_gap_with_the_coupling_eV": 4.57, "valence_top_at": "Γ", "conduction_bottom_at": "Γ", "valence_split_off_energy_eV": 0.16, "valence_spin_splitting_meV": 0, "valence_spin_splitting_coefficient_α_eV_Å": 0, "conduction_spin_splitting_meV": 0, "conduction_spin_splitting_coefficient_α_eV_Å": 0}, "ground_state": {"method": "r²SCAN", "program": "dft", "energy_above_hull_meV_per_atom": 0, "magnetic_order": "none"}, "notes_on_the_results": {"notes": ["Without the coupling, the valence edge at Γ has three levels within 153 meV. With it, the second pair of levels there lies 126 meV lower than the first, and the third 257 meV lower. That fits one threefold level which the crystal field has split, with a split-off energy of 161 meV, though the levels' orbitals weren't examined.", "Without the coupling, the conduction edge isn't a threefold level that lies clear of the other bands, so it gets no split-off energy."]}, "run_times": {"this_property": ["r²SCAN+SOC single point with band energies (10 atoms, 4×4×4 k-mesh, with a search for the band edges over many further k-points): 35 s on 16 vCPUs (AMD EPYC)."]}}